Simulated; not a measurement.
{"series": "Core levels after adsorption of ammonia and the primary amines, RNH2, on Si(100)-(2×1), with one OH and one H on each dimer, and every OH on the same side of the row", "what_changes": "the group R", "about": "These values are gathered from the members' own records, and the series may have further members that aren't given here. A pair of members is compared in the methods that have both. The methods disagree on it if two put it in opposite orders, each by more than any stated margin, and it's otherwise too close to tell if one is within that margin. Signs are counted likewise. A percentage is null where the mean size is within the margin. Agreement between methods doesn't show that they're right.", "quantities": [{"quantity": "N 1s binding energy from the clean face's vacuum level, in eV", "methods_and_checks": ["Plane-wave PAW DFT in VASP 6.6.1, as the difference of total energies with and without a core hole, corrected on a surface for the hole's periodic images. Each functional takes the same structure, which r²SCAN+rVV10 in our DFT code relaxed, mostly from a learned potential's proposal. Each element's binding energies are tied to one measured line, so the functionals' agreement on their size shows little, and it's their changes between members that test them. The runs have a frozen core, and on our test molecules r²SCAN's 2p shifts of Al, Si, P and S were on average 6 to 7% larger than all-electron PySCF's, by up to 0.6 eV, and some metals' were off by as large a share or more. A small shift whose initial- and final-state parts nearly cancel can be off by a larger one. A member with unlike atoms of an element gives the sort that its note names. Unless the quantity names an element, that atom can be of another element from one member to the next, as the one that binds comes first. Outside metals each face has its own zero, its vacuum level, so a change of binding energy between faces includes that of their potentials, and spectra wouldn't show it as it stands. Members can differ in their site and coverage, and their own records have the known errors."], "members": [{"member": "NH3", "note": "1s of N in NH3 (which has no bond to the surface), bonded to 3 H", "r²SCAN": 404.19, "HSE06": 404.2, "PBEsol": 404.12}, {"member": "BuNH2", "note": "1s of N in BuNH2 (which has no bond to the surface), bonded to 2 H and C", "r²SCAN": 403.64, "HSE06": 403.67, "PBEsol": 403.63}, {"member": "aniline", "note": "1s of N in aniline (which has no bond to the surface), bonded to 2 H and C", "r²SCAN": 404.35, "HSE06": 404.37, "PBEsol": 404.36}], "agreement": {"margin": 0.1, "all methods": {"on_each_member's_sign": {"agree": 3, "disagree": 0}, "on_each_pair's_order": {"agree": 3, "disagree": 0}}, "HSE06 against r²SCAN": {"on_each_member's_sign": {"agree": 3, "disagree": 0}, "on_each_pair's_order": {"agree": 3, "disagree": 0}, "mean_difference": 0.02, "mean_absolute_difference_as_percent_of_the_mean_size": 0.0, "mean_absolute_difference_in_changes_between_members_as_percent_of_their_mean_size": 2.8}, "PBEsol against r²SCAN": {"on_each_member's_sign": {"agree": 3, "disagree": 0}, "on_each_pair's_order": {"agree": 3, "disagree": 0}, "mean_difference": -0.0233, "mean_absolute_difference_as_percent_of_the_mean_size": 0.0, "mean_absolute_difference_in_changes_between_members_as_percent_of_their_mean_size": 11.3}}}, {"quantity": "shift of the named atom's line from the free molecule's, in eV", "methods_and_checks": ["Plane-wave PAW DFT in VASP 6.6.1, as the difference of total energies with and without a core hole, corrected on a surface for the hole's periodic images. Each functional takes the same structure, which r²SCAN+rVV10 in our DFT code relaxed, mostly from a learned potential's proposal. Each element's binding energies are tied to one measured line, so the functionals' agreement on their size shows little, and it's their changes between members that test them. The runs have a frozen core, and on our test molecules r²SCAN's 2p shifts of Al, Si, P and S were on average 6 to 7% larger than all-electron PySCF's, by up to 0.6 eV, and some metals' were off by as large a share or more. A small shift whose initial- and final-state parts nearly cancel can be off by a larger one. A member with unlike atoms of an element gives the sort that its note names. Unless the quantity names an element, that atom can be of another element from one member to the next, as the one that binds comes first. Outside metals each face has its own zero, its vacuum level, so a change of binding energy between faces includes that of their potentials, and spectra wouldn't show it as it stands. Members can differ in their site and coverage, and their own records have the known errors."], "members": [{"member": "NH3", "note": "1s of N in NH3 (which has no bond to the surface), bonded to 3 H; counted from free NH3's N bonded to 3 H", "r²SCAN": -1.33, "HSE06": -1.32, "PBEsol": -1.4}, {"member": "BuNH2", "note": "1s of N in BuNH2 (which has no bond to the surface), bonded to 2 H and C; counted from free BuNH2's N bonded to 2 H and C", "r²SCAN": -1.11, "HSE06": -1.11, "PBEsol": -1.17}, {"member": "aniline", "note": "1s of N in aniline (which has no bond to the surface), bonded to 2 H and C; counted from free aniline's N bonded to 2 H and C", "r²SCAN": -0.93, "HSE06": -0.9, "PBEsol": -0.95}], "agreement": {"margin": 0.1, "all methods": {"on_each_member's_sign": {"agree": 3, "disagree": 0}, "on_each_pair's_order": {"agree": 3, "disagree": 0}}, "HSE06 against r²SCAN": {"on_each_member's_sign": {"agree": 3, "disagree": 0}, "on_each_pair's_order": {"agree": 3, "disagree": 0}, "mean_difference": 0.0133, "mean_absolute_difference_as_percent_of_the_mean_size": 1.2, "mean_absolute_difference_in_changes_between_members_as_percent_of_their_mean_size": 7.5}, "PBEsol against r²SCAN": {"on_each_member's_sign": {"agree": 3, "disagree": 0}, "on_each_pair's_order": {"agree": 3, "disagree": 0}, "mean_difference": -0.05, "mean_absolute_difference_as_percent_of_the_mean_size": 4.5, "mean_absolute_difference_in_changes_between_members_as_percent_of_their_mean_size": 12.5}}}, {"quantity": "C 1s binding energy from the clean face's vacuum level, in eV", "methods_and_checks": ["Plane-wave PAW DFT in VASP 6.6.1, as the difference of total energies with and without a core hole, corrected on a surface for the hole's periodic images. Each functional takes the same structure, which r²SCAN+rVV10 in our DFT code relaxed, mostly from a learned potential's proposal. Each element's binding energies are tied to one measured line, so the functionals' agreement on their size shows little, and it's their changes between members that test them. The runs have a frozen core, and on our test molecules r²SCAN's 2p shifts of Al, Si, P and S were on average 6 to 7% larger than all-electron PySCF's, by up to 0.6 eV, and some metals' were off by as large a share or more. A small shift whose initial- and final-state parts nearly cancel can be off by a larger one. A member with unlike atoms of an element gives the sort that its note names. Unless the quantity names an element, that atom can be of another element from one member to the next, as the one that binds comes first. Outside metals each face has its own zero, its vacuum level, so a change of binding energy between faces includes that of their potentials, and spectra wouldn't show it as it stands. Members can differ in their site and coverage, and their own records have the known errors."], "members": [{"member": "BuNH2", "note": "1s of C in BuNH2 (which has no bond to the surface), bonded to 2 H, N and C", "r²SCAN": 290.43, "HSE06": 290.46, "PBEsol": 290.42}, {"member": "aniline", "note": "1s of C in aniline (which has no bond to the surface), bonded to 2 C and N", "r²SCAN": 290.47, "HSE06": 290.54, "PBEsol": 290.5}], "agreement": {"margin": 0.1, "all methods": {"on_each_member's_sign": {"agree": 2, "disagree": 0}, "on_each_pair's_order": {"agree": 0, "disagree": 0, "too_close_to_tell": 1}}, "HSE06 against r²SCAN": {"on_each_member's_sign": {"agree": 2, "disagree": 0}, "on_each_pair's_order": {"agree": 0, "disagree": 0, "too_close_to_tell": 1}, "mean_difference": 0.05, "mean_absolute_difference_as_percent_of_the_mean_size": 0.0, "mean_absolute_difference_in_changes_between_members_as_percent_of_their_mean_size": null}, "PBEsol against r²SCAN": {"on_each_member's_sign": {"agree": 2, "disagree": 0}, "on_each_pair's_order": {"agree": 0, "disagree": 0, "too_close_to_tell": 1}, "mean_difference": 0.01, "mean_absolute_difference_as_percent_of_the_mean_size": 0.0, "mean_absolute_difference_in_changes_between_members_as_percent_of_their_mean_size": null}}}]}